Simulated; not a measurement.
{"formula": "Rb6Si2O7", "space_group": "P2_1/c", "property": "spin–orbit splittings at the band edges", "method": {"name": "r²SCAN with spin–orbit coupling", "program": "dft", "known_error": "In our tests on 11 semiconductors with no atom heavier than tellurium, r²SCAN's split-off energies were typically 5% under the measured ones (in Carrier and Wei, arXiv:cond-mat/0403409), while its gaps are usually too narrow, and its spin splittings have had only one test against measurement (Sakano et al., arXiv:1205.3005)."}, "notes": ["The bands, and so the gap, were made self-consistent with spin–orbit coupling, with no atom moved.", "The crystal has an inversion, which with time reversal keeps every level twofold, so no band's spins are split.", "The remaining notes are on the crystal's structure and ground state.", "The gap in r²SCAN is typically 20 to 30% too narrow, by our tests."], "structure": {"cell": {"a": 6.755, "b": 9.21, "c": 11.32, "beta": 125.57}, "sites": [["Rb", "4e", 0.1089, 0.2226, 0.2239], ["Rb", "4e", 0.293, 0.5257, 0.0458], ["Rb", "4e", 0.4801, 0.1477, 0.0915], ["Si", "4e", 0.1666, 0.6316, 0.6234], ["O", "2a", 0, 0, 0], ["O", "4e", 0.0039, 0.2234, 0.4346], ["O", "4e", 0.2296, 0.5779, 0.7789], ["O", "4e", 0.4116, 0.6555, 0.6288]], "relaxed_in": "r²SCAN", "starting_structure": "a measured one from the Crystallography Open Database"}, "values": {"r²SCAN_gap_without_the_coupling_eV": 3.89, "r²SCAN_gap_with_the_coupling_eV": 3.89, "valence_top_at": "Γ", "conduction_bottom_at": "Γ", "valence_spin_splitting_meV": 0, "valence_spin_splitting_coefficient_α_eV_Å": 0, "conduction_spin_splitting_meV": 0, "conduction_spin_splitting_coefficient_α_eV_Å": 0}, "ground_state": {"method": "r²SCAN", "program": "dft", "energy_above_hull_meV_per_atom": 0, "magnetic_order": "none"}, "notes_on_the_results": {"notes": ["Without the coupling, neither edge is a threefold level that lies clear of the other bands, so no split-off energy is given."]}, "run_times": {"this_property": ["r²SCAN+SOC single point with band energies (30 atoms, 16 k-points, with a search for the band edges over many further k-points): 30 s on 16 vCPUs (AMD EPYC)."]}}